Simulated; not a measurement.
{"formula": "NdPdAs", "space_group": "P6_3/mmc", "property": "optical response and colour of a metal", "method": {"name": "r²SCAN", "program": "our DFT code", "known_error": "In our tests on 21 metals, its reflectance near 633 nm missed the measured one by 4 percentage points in the median, but by 19 to 28 in copper, TiN and AuAl₂, and in an earlier test by 38 in VN."}, "notes": ["The spectrum is that of independent particles, without local fields or spin–orbit coupling. The free electrons' damping isn't calculated, but taken as 0.1 eV. The transitions between bands are smeared by 0.1 eV, and their lifetimes, which would smooth peaks and dips, are left out.", "A reflectance is a flat surface's at normal incidence, and the colour is that of its mirror reflection in daylight. They and ε are means over polarisations. The film is free-standing and has that mean ε, and the sunlight is AM1.5G. The sphere is far smaller than the wavelength, and a value for a range is a mean over photon energy. The dip is the lowest clear local minimum from 390 to 750 nm, and its place is only rough.", "The 4f electrons of Nd are held in the core, so every transition from or to them is missing.", "The lowest plasmon is taken as the first energy at which ε₁ rises through zero with an ε₂ under 2, or under 5 if that zero is sharp. The strongest peak of energy loss can lie far higher. Over 8 eV ε₁ often grazes zero, so the plasmon can be many eV wide, and another zero could have counted. Its energy hasn't been tested against measurement.", "The remaining notes are on the crystal's structure and ground state.", "Nd is calculated as trivalent, with its 4f electrons held in the core, so their moment and levels are left out. Its PAW file is pslibrary's, regenerated with an added f projector that was set by agreement with VASP."], "structure": {"cell": {"a": 4.352, "c": 7.854}, "sites": [["Nd", "2a", 0, 0, 0], ["Pd", "2c", "1/3", "2/3", 0.25], ["As", "2d", "1/3", "2/3", 0.75]], "relaxed_in": "r²SCAN", "starting_structure": "a calculated one from the Materials Project"}, "values": {"unscreened_plasma_energy_of_free_electrons_eV": 2.0, "least_unscreened_plasma_energy_over_polarisations_eV": 1.27, "polarisation_of_plasmon_and_onset": "across c", "lowest_plasmon_eV": 13.67, "interband_onset_eV": null, "reflectance_percent": {"450 nm": 36, "550 nm": 48, "633 nm": 51, "650 nm": 50}, "permittivity_at_633_nm": {"ε1": 7.3, "ε2": 21}, "dip_in_reflectance": {"wavelength_nm": 420, "reflectance_percent": 35}, "interband_ε2": {"0.5 eV": 8.1, "0.75 eV": 2.7, "1 eV": 2.4, "1.25 eV": 10, "1.5 eV": 31, "2 eV": 21, "3 eV": 9.6, "5 eV": 8.4}, "colour_CIELAB": {"L*": 75, "a*": 0, "b*": 12, "C*": 12}, "sunlight_absorbed_by_an_opaque_piece_percent": 53, "daylight_through_a_10_nm_film_percent": 28, "width_of_hyperbolic_range_eV": 0.0, "absorption_of_a_small_sphere_in_water_um2_per_um3": {"400 to 700 nm": 14, "700 to 1350 nm": 2.6}, "mean_interband_ε2_from_800_to_2500_nm": 10}, "ground_state": {"method": "r²SCAN", "program": "our DFT code", "energy_above_hull_meV_per_atom": 0, "magnetic_order_without_4f_moments": "none"}, "notes_on_the_results": {"notes": ["The free electrons' plasma energy is 2.00 eV (2.3 across c and 1.3 along c). The plasmon is given for light polarised across c, where the crystal conducts best. That polarisation's ε₁ first rises through zero at 0.62 eV, but with an ε₂ of 7.5 that is too damped to count as a plasmon. The lowest zero that is sharp, or has little loss, is the plasmon at 13.67 eV.", "Up to 8 eV, the mean ε₂ of the transitions between bands has local peaks of 32 at 1.5 eV, 14 at 3.4 eV and 8.9 at 6.9 eV. For light polarised across c, the ε₂ of the transitions between bands is already over 1 at 0.3 eV, the lowest energy that is looked at, so no onset is given. A clear window, in which it stays under 1 just above the plasmon, is looked for only where the plasmon lies under 5 eV.", "At 633 nm, depending on the polarisation, it reflects 52% across c and 49% along c, a contrast of 3 points.", "Between 0.5 and 5 eV, a small sphere of it in water absorbs with its most prominent peak at 2.64 eV, where its cross-section for each volume is 20 μm² per μm³ and ε is 2.5 + 10i for the polarisation that absorbs most. By 5 eV that cross-section has risen further, to 52. The sphere's plasmon needs ε₁ near −3.5 and a small ε₂.", "From 3.44 eV to 4.94 eV, ε₁ is negative for one polarisation and positive for another, and that is the widest of several such stretches. But to count as hyperbolic it has to be larger in size than ε₂ in both, and no such range is 0.05 eV wide. Within that stretch it comes nearest at 4.22 eV, where ε is 2.0 + 10i across c and −1.6 + 8.3i along c.", "The remaining notes are on the crystal's structure and ground state.", "The crystal's relaxation began in space group P6_3mc with 6 atoms in the primitive cell, and ended within 0.03 Å of the higher symmetry of space group P6_3/mmc."]}, "run_times": {"this_property": ["Our DFT code, r²SCAN single point with independent-particle optics (6 atoms, 600 k-points, 58 empty bands): 21 min on 4 vCPUs (AMD EPYC)."]}}